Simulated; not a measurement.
{"formula": "Ti2RhAl", "space_group": "I4/mmm", "property": "relaxed structure and formation energy", "method": {"name": "r²SCAN", "program": "dft", "known_error": "On alloys and other crystals with few anions or none in our tests, it missed measured formation enthalpies by 0.05 eV per atom and volumes by 1.5% on average. Its competing phases and elements may have used any of our builds. Put on one zero, their energies agreed within 0.13 meV per atom in nine of ten, but about one magnetic run in fifty ended in another state."}, "notes": ["A learned potential took the relaxation's first steps, and DFT finished it. No distortion of lower symmetry was looked for, except any that an order of spins or orbitals brings, so the crystal may be unstable against one.", "The hull is built from a list of measured and predicted phases of these elements, in the same method. Most of those were relaxed by a learned potential and then loosely by DFT, which in a few left the potential's cell as it was.", "In our tests the cohesive energies of 22 transition metals missed by 0.4 eV per atom on average, and a compound carries its elements' errors in proportion.", "The states at the Fermi level are averaged over about 0.1 eV.", "A label such as Ti1 counts that element's sites, in the structure's order.", "The formation energy is relative to ω-Ti (lower in r²SCAN than its usual form), fcc Rh and fcc Al.", "Our list of phases has no other structure of this formula, so none was compared.", "r²SCAN can give a metal moments that are too large, or that the real one lacks, and can choose the wrong order."], "values": {"formation_energy_eV_per_atom": -0.667, "energy_above_hull_meV_per_atom": 64, "cohesive_energy_eV_per_atom": 5.27, "band_gap_eV": 0.0, "states_at_fermi_level_per_eV_per_atom": 0.5, "unenhanced_sommerfeld_coefficient_mJ_per_K2_per_mol_of_atoms": 1.17, "density_g_per_cm3": 6.12, "volume_Å3_per_atom": 15.29, "magnetic_order": "antiferromagnetic", "kind_of_order_is_decided_in_this_method": true, "net_moment_μB_per_formula_unit": 0.0, "dimensions_of_bonding": 3, "is_polar": false, "nearest_neighbours_Å": {"Rh–Al": 2.59, "Ti–Rh": 2.66, "Ti–Ti": 2.78}, "neighbours": {"Ti1": "8 Ti (4 at 2.78 and 4 at 3.00 Å) and 4 Al at 2.85 Å", "Ti2": "4 Rh at 2.66 Å, 4 Ti at 2.78 Å and 5 Al (4 at 3.00 and 1 at 3.10 Å)", "Rh": "4 Al at 2.59 Å, 4 Ti at 2.66 Å and 4 Rh at 3.00 Å", "Al": "4 Rh at 2.59 Å and 9 Ti (4 at 2.85, 4 at 3.00 and 1 at 3.10 Å)"}, "shortest_distances_of_other_pairs_Å": {"Al–Al": 3.82}, "lowest_mixture_of_other_formulas": [{"formula": "Ti13Rh8Al9", "space_group": "R3m", "share_of_atoms": 0.75, "formation_energy_eV_per_atom": -0.801, "structure_is_by_analogy": true}, {"formula": "Ti2Rh", "space_group": "I4/mmm", "share_of_atoms": 0.15, "formation_energy_eV_per_atom": -0.667, "structure_is_from": "the Materials Project"}, {"formula": "Ti3Al", "space_group": "P6_3/mmc", "share_of_atoms": 0.1, "formation_energy_eV_per_atom": -0.296, "structure_is_from": "the Materials Project"}], "energy_above_that_mixture_meV_per_atom": 64}, "structure": {"cell": {"a": 4.24, "c": 13.612}, "sites": [["Ti", "4c", 0, 0.5, 0], ["Ti", "4e", 0, 0, 0.1319], ["Rh", "4d", 0, 0.5, 0.25], ["Al", "4e", 0, 0, 0.3596]], "relaxed_in": "r²SCAN", "before_relaxation": {"source": "a calculated one from the Alexandria database", "space_group": "I4/mmm", "cell": {"a": 4.229, "c": 13.792}, "sites": [["Ti", "4c", 0, 0.5, 0], ["Ti", "4e", 0, 0, 0.1326], ["Rh", "4d", 0, 0.5, 0.25], ["Al", "4e", 0, 0, 0.361]]}}, "run_times": {"relaxation_and_ground_state": ["The learned potential PET-MAD, first guess at the structure, which DFT may not use (8 atoms): 12 s on 4 vCPUs (AMD EPYC).", "r²SCAN single point, 10 runs: from 10 s (8 atoms, 288 k-points, light settings) to 52 s (8 atoms, 800 k-points, spin-polarised) on 4 vCPUs (Intel Xeon), summing to 5.0 min.", "r²SCAN single point, 5 runs (spin-polarised): from 9 s to 24 s (both of those: 16 atoms, 144 k-points, light settings) on 16 vCPUs, summing to 85 s.", "r²SCAN relaxation, 3 runs (8 atoms, spin-polarised): from 7 s to 12 s (both of those: 400 k-points, 6 steps) on 16 vCPUs, summing to 30 s.", "r²SCAN single point (8 atoms, 288 k-points, spin-polarised, light settings): 79 s on 4 vCPUs (Intel Xeon).", "r²SCAN single point with band energies (8 atoms, 800 k-points, bands at 296 k-points, spin-polarised): 12 s on 16 vCPUs (AMD EPYC).", "Together these used 60 vCPU-minutes."]}}